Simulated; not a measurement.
{"material": "amorphous Si₈₂Y₁₈ oxide", "family": "silicate glasses and oxynitrides", "design": {"base": "Si", "second": "Y", "second_percent": 18, "third": null, "third_percent": 0, "fourth": null, "fourth_percent": 0, "nitrogen": 0}, "nominal_atomic_percent": {"O": 65.64, "Si": 28.18, "Y": 6.19}, "method": "One cell of this glass, which learned potentials quenched from the melt and DFT then relaxed. One cell's values scatter about the glass's. Springs kept the hot anions from pairing. So fast a quench leaves more disorder than a real glass has, and the composition may really crystallise or unmix. VASP then calculated the cells in r²SCAN+rVV10 at one k-point, without spin. A cell counts as relaxed if no force is over 0.15 eV/Å. A learned potential proposes how the ions follow a strain or a field, and directions in which it slides are pinned. That can leave one cell's modulus a fifth too high. The moduli are Voigt's averages, an upper bound. Neighbours are counted within 1.32 times the cation's usual distance to its three nearest anions, and their means are over the cations. The mean bond length averages each kind of bond's median. The formation energy is from the elements' crystals and molecules, whose runs had their own cutoff and k-meshes, with no correction. The electrons' responses are plain r²SCAN's. The spectrum is of independent electrons on a finer mesh, with the empty bands raised by HSE06's shift. Tauc's line is fitted where α is 30,000 to 200,000 per cm, and no gap is given where it ends well below the cells' lowest transitions. The index is at 633 nm, from ε∞ in a finite field, with that spectrum's dispersion.", "check_against_measurements": {"summary": "Against measurements on dense films and bulk glasses of oxides and oxynitrides, this method's mean error, and its root-mean-square error in a change, were: density 1% low and 5% (45 cases); Young's modulus 18% low and 21% (29 cases); index 1% high and 3% (34 cases); dielectric constant κ 3% low and 37% (76 cases); Tauc gap 13% low and 23% (31 cases, and 1 with no value). Over amorphous materials of all sorts, they were 1% high and 2% for 50 bond lengths, and 1% high and 13% for 53 coordination numbers. No formation energy or thermal conductivity was compared.", "properties": {"density": {"bar": "met", "least_change_taken_as_resolved": "12%"}, "Young's modulus": {"bar": "missed, with an error in a change of 21% (23% among films), against a bar of 11% and 64% for predicting no change", "least_change_taken_as_resolved": "26%"}, "refractive index": {"bar": "missed, with an error in a change of 4.1% among films, against a bar of 3.5% and 19% for predicting no change", "least_change_taken_as_resolved": "7%"}, "dielectric constant κ": {"bar": "missed, with an error in a change of 37% (45% among films), against a bar of 15% and 90% for predicting no change", "least_change_taken_as_resolved": "57%"}, "Tauc gap": {"bar": "missed, with an error in a change of 23%, against a bar of 9% and 39% for predicting no change", "least_change_taken_as_resolved": "26%"}, "mean bond length": {"bar": "missed, with an error in a change of 2.7% among films, against a bar of 2% and 22% for predicting no change", "least_change_taken_as_resolved": "4%"}, "mean coordination number": {"bar": "missed, with an error in a change of 13% (15% among films), against a bar of 10% and 69% for predicting no change", "least_change_taken_as_resolved": "17%"}}}, "atoms_in_the_cell": {"O": 65, "Si": 28, "Y": 6}, "density_g_per_cm3": 2.798, "youngs_modulus_gpa": 72.379, "mean_coordination": 4.235, "mean_bond_length_angstrom": 1.754, "formation_energy_ev_per_atom": -3.095, "static_dielectric_constant": 5.631, "refractive_index": 1.571, "tauc_gap_ev": 6.871, "bulk_modulus_gpa": 48.248, "shear_modulus_gpa": 28.952, "electronic_dielectric_constant": 2.434, "hse06_gap_between_levels_at_gamma_ev": 5.966, "failures": [], "structure_from_the_learned_potential": {"cubic_cell_side_angstrom": 11.205, "positions_angstrom": {"O": [[5.04, 2.536, 2.546], [11.157, 3.269, 5.397], [0.016, 6.365, 10.082], [2.061, 1.884, 10.051], [0.327, 5.202, 1.412], [10.602, 8.423, 0.395], [11.189, 9.349, 4.511], [6.189, 1.487, 4.536], [2.118, 8.729, 1.755], [3.788, 10.065, 5.262], [9.101, 7.482, 4.958], [6.609, 0.823, 0.979], [9.025, 0.026, 8.817], [10.473, 1.458, 7.119], [8.583, 2.597, 4.892], [6.593, 5.329, 2.193], [4.505, 4.927, 10.822], [3.965, 8.263, 7.239], [10.732, 2.694, 1.081], [3.836, 3.315, 8.722], [6.62, 3.354, 0.528], [1.613, 2.646, 7.519], [4.305, 1.952, 0.221], [8.4, 2.899, 8.3], [6.497, 2.648, 6.663], [4.385, 10.301, 1.773], [1.455, 0.061, 5.598], [10.079, 4.01, 3.31], [3.936, 0.072, 9.663], [3.549, 1.415, 4.559], [2.013, 6.914, 8.397], [1.671, 4.443, 9.475], [4.502, 3.745, 4.831], [2.464, 6.467, 11.056], [8.616, 5.064, 6.489], [10.665, 4.03, 7.734], [8.85, 7.674, 9.854], [1.338, 8.99, 6.78], [3.417, 5.834, 6.218], [4.374, 5.935, 8.563], [6.092, 8.756, 5.831], [7.026, 6.857, 8.181], [11.126, 6.754, 6.885], [11.161, 6.943, 3.634], [2.278, 0.088, 0.643], [4.829, 7.723, 10.854], [8.902, 4.639, 1.059], [6.216, 4.046, 8.893], [5.167, 6.166, 4.271], [6.274, 1.357, 9.005], [8.079, 0.529, 6.355], [8.092, 9.461, 0.56], [9.482, 8.891, 2.704], [10.624, 1.314, 3.67], [4.15, 6.311, 1.799], [2.188, 10.944, 3.154], [7.1, 5.916, 10.853], [2.551, 5.402, 3.841], [11.187, 8.585, 8.958], [10.262, 10.244, 6.677], [6.336, 10.218, 9.925], [8.893, 5.25, 9.165], [5.136, 10.637, 7.472], [10.045, 10.93, 0.933], [6.196, 7.92, 2.511]], "Si": [[10.358, 4.159, 1.621], [2.265, 3.038, 8.944], [3.524, 6.769, 7.511], [5.417, 11.11, 8.988], [0.11, 2.772, 6.958], [9.554, 9.402, 1.191], [7.846, 6.445, 9.484], [10.186, 8.197, 3.963], [7.369, 1.772, 5.593], [10.41, 7.777, 10.144], [2.799, 11.203, 4.666], [3.208, 0.969, 10.787], [7.316, 4.8, 0.838], [9.076, 4.347, 7.88], [4.746, 4.537, 9.278], [1.527, 5.973, 9.838], [0.676, 7.86, 7.694], [10.072, 2.658, 4.25], [2.828, 10.141, 1.826], [3.845, 5.238, 4.736], [5.574, 6.498, 2.69], [5.687, 2.117, 1.106], [4.831, 2.308, 4.125], [4.792, 9.445, 6.409], [6.792, 2.687, 8.237], [9.394, 0.255, 7.31], [0.44, 10.031, 5.887], [4.116, 6.43, 0.152]], "Y": [[0.345, 0.924, 1.809], [7.23, 7.013, 6.062], [1.676, 6.619, 2.248], [8.112, 0.204, 10.714], [5.915, 9.223, 0.788], [10.472, 5.588, 5.259]]}}, "structure_relaxed_by_dft": {"cubic_cell_side_angstrom": 11.188, "positions_angstrom": {"O": [[5.017, 2.543, 2.542], [11.153, 3.257, 5.38], [0.01, 6.357, 10.053], [2.048, 1.875, 10.03], [0.324, 5.213, 1.39], [10.584, 8.41, 0.401], [11.175, 9.337, 4.497], [6.181, 1.478, 4.521], [2.117, 8.712, 1.763], [3.773, 10.038, 5.242], [9.089, 7.472, 4.96], [6.589, 0.82, 0.984], [9.014, 0.026, 8.811], [10.454, 1.454, 7.1], [8.581, 2.587, 4.873], [6.578, 5.317, 2.205], [4.504, 4.913, 10.82], [3.962, 8.254, 7.23], [10.717, 2.702, 1.06], [3.843, 3.3, 8.715], [6.6, 3.351, 0.524], [1.627, 2.636, 7.491], [4.282, 1.949, 0.221], [8.399, 2.89, 8.294], [6.502, 2.652, 6.644], [4.38, 10.303, 1.782], [1.447, 0.073, 5.597], [10.079, 4.006, 3.295], [3.929, 0.063, 9.641], [3.543, 1.412, 4.561], [2.013, 6.908, 8.389], [1.675, 4.435, 9.455], [4.497, 3.738, 4.835], [2.46, 6.459, 11.036], [8.614, 5.054, 6.482], [10.664, 4.022, 7.724], [8.84, 7.67, 9.824], [1.346, 8.967, 6.755], [3.407, 5.813, 6.228], [4.362, 5.928, 8.568], [6.084, 8.739, 5.806], [6.999, 6.841, 8.172], [11.097, 6.739, 6.896], [11.141, 6.926, 3.634], [2.277, 0.074, 0.636], [4.82, 7.716, 10.855], [8.883, 4.64, 1.062], [6.219, 4.046, 8.882], [5.132, 6.159, 4.268], [6.258, 1.359, 8.983], [8.066, 0.519, 6.342], [8.078, 9.447, 0.548], [9.45, 8.876, 2.702], [10.626, 1.305, 3.646], [4.134, 6.291, 1.808], [2.179, 10.934, 3.148], [7.086, 5.918, 10.846], [2.517, 5.378, 3.857], [11.186, 8.593, 8.952], [10.247, 10.216, 6.672], [6.333, 10.203, 9.907], [8.88, 5.242, 9.162], [5.132, 10.628, 7.443], [10.026, 10.921, 0.928], [6.178, 7.91, 2.507]], "Si": [[10.342, 4.165, 1.61], [2.268, 3.029, 8.923], [3.523, 6.762, 7.511], [5.412, 11.091, 8.964], [0.12, 2.761, 6.942], [9.535, 9.391, 1.191], [7.832, 6.441, 9.473], [10.165, 8.186, 3.957], [7.365, 1.764, 5.575], [10.399, 7.775, 10.125], [2.789, 0.0, 4.661], [3.196, 0.958, 10.76], [7.297, 4.795, 0.842], [9.074, 4.339, 7.876], [4.747, 4.528, 9.273], [1.522, 5.963, 9.822], [0.679, 7.851, 7.688], [10.071, 2.649, 4.231], [2.823, 10.125, 1.828], [3.823, 5.222, 4.742], [5.555, 6.487, 2.695], [5.664, 2.116, 1.106], [4.823, 2.306, 4.122], [4.784, 9.43, 6.388], [6.79, 2.686, 8.222], [9.38, 0.248, 7.3], [0.442, 10.014, 5.876], [4.105, 6.418, 0.16]], "Y": [[0.352, 0.937, 1.776], [7.229, 7.008, 6.06], [1.676, 6.605, 2.256], [8.096, 0.221, 10.697], [5.909, 9.223, 0.794], [10.467, 5.573, 5.253]]}}, "run_times": ["melt and quench on the learned potential PET-MAD-S 1.6 (with VASP's single points, to correct its pressure), 6 runs (99 atoms): 4,747 to 7,895 s each on 4 vCPUs (AMD EPYC, Intel Xeon).", "r²SCAN+rVV10 relaxation in VASP, 6 runs (99 atoms): 235 to 418 s each on 16 vCPUs (AMD EPYC, Intel Xeon).", "r²SCAN response to a field in VASP, 4 runs (99 atoms): 1,291 to 2,075 s each on 16 vCPUs (AMD EPYC).", "r²SCAN+rVV10 force constants in VASP, 4 runs (99 atoms): 417 to 764 s each on 16 vCPUs (AMD EPYC, Intel Xeon).", "r²SCAN+rVV10 elastic constants in VASP, 6 runs (99 atoms): 729 to 1,672 s each on 16 vCPUs (AMD EPYC).", "HSE06 levels in VASP, 4 runs (99 atoms): 176 to 235 s each on 16 vCPUs (AMD EPYC, Intel Xeon).", "r²SCAN optical spectrum in VASP, 4 runs (99 atoms): 383 to 813 s each on 16 vCPUs (AMD EPYC, Intel Xeon)."]}